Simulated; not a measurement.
{"formula": "MgZnMn4S8", "space_group": "I-4m2", "property": "lattice thermal conductivity", "of": {"temperature_K": 600}, "method": {"name": "the phonons' Boltzmann equation by relaxation times, with three-phonon and isotope scattering but none by electrons or spins, and wave-like tunnelling between branches, on forces from r²SCAN", "program": "The DFT code and phono3py 4.13, with our own scripts for the force constants", "known_error": "In our tests near 300 K, some in PBEsol, crystals that were too anharmonic for this method or had imaginary modes came out at 0.3 to 4 times the measured value."}, "notes": ["Mg and Zn are ordered here on sites with like surroundings, over which a real sample may mix them at random. The conductivity is the ordered model's. Scattering by disorder is left out, so the disordered alloy's may be several times lower, above all where it mixes unlike masses.", "The forces are those of the antiferromagnetic state that was calculated, at 0 K. Heat that the spins carry is left out, and so is their scattering of phonons. That scattering would lower the lattice's part, above all where the spins are disordered. In r²SCAN the crystal has no gap, or one of under 0.1 eV. Heat that electrons carry, which is most of a good metal's, is left out, and so is their scattering of phonons. In our test, InAs, InSb and black phosphorus, whose calculated gaps are under 0.1 eV, came within 13% of their measured conductivities. Cu, TiC and θ-TaN came within 15% of the lattice's part in published calculations that have that scattering, but W was 4 times as high. Al was about 2 to 3.5 times as high as published even without it. TiN, HfN, TaC and NbC, which were checked for their high values, were 4 to 9 times as high as published lattice parts.", "An element's sites are numbered in the order in which the structure lists them.", "The supercells' electrons are smeared by 0.2 eV, which weakens any anomaly that comes from the Fermi surface.", "Wavevectors q are in the reciprocal axes of the conventional cell.", "The remaining notes are on the crystal's structure and ground state.", "Without a U, r²SCAN can turn an insulating sulfide or selenide with moments into a metal, as r²SCAN did GaV₄S₈ in our tests, though most such metals had no gap in HSE06 either.", "r²SCAN can give a metal moments that are too large, or that the real one lacks, and can choose the wrong order."], "caution": "Some of these results are doubtful; see the notes after them.", "values": {"conductivity_W_per_m_K": null}, "structure": {"cell": {"a": 7.39, "c": 9.632}, "sites": [["Mg", "2a", 0, 0, 0], ["Zn", "2c", 0, 0.5, 0.25], ["Mn", "8i", 0.2504, 0, 0.3752], ["S", "8i", 0.2302, 0, 0.6204], ["S", "8i", 0.2759, 0, 0.1325]], "relaxed_in": "r²SCAN", "starting_structure": "a calculated one from the Materials Project"}, "ground_state": {"method": "r²SCAN", "program": "dft", "energy_above_hull_meV_per_atom": 54, "magnetic_order": "antiferromagnetic", "kind_of_order_is_decided_in_this_method": false}, "notes_on_the_results": {"notes": ["The conductivity isn't settled, since the fitted force constants give imaginary phonons, among them one of 24i cm⁻¹ at q = (2/5, 0, 0) (in the Brillouin zone of I-4m2), moving the atoms mostly perpendicular to c, with 47% of its kinetic energy on S (24% on S2 and 22% on S1), 38% on Mn and 11% on Zn, so the crystal may be unstable at 0 K in this method, though the error from the fit or the k-points can be as large in a soft mode.", "With the imaginary modes simply left out, phono3py gives 1.8 W/(m K) at 600 K, as a mean over directions, with principal values from 1.5 to 2.4. That is by relaxation times and tunnelling, and without four-phonon scattering. It may be far off, and counts as no value. In our test in DFT, five real crystals with modes of up to 110i cm⁻¹ came out at 0.3 to 1.9 times their measured conductivities.", "Its harmonic spectrum, by frozen waves, leaves it unsettled whether any mode is imaginary. The lowest came out at 38i cm⁻¹ at q = (1/2, 0, 0).", "The remaining notes are on the crystal's structure and ground state.", "The crystal's relaxation began in space group F-43m with 14 atoms in the primitive cell, and didn't keep that symmetry.", "Another structure of this formula, one from the Materials Project in space group I-4m2 too but with its atoms arranged differently, lies 11 meV per atom below the crystal.", "The magnetic order is undecided, since the lowest states are too close to rank with confidence.", "Against the structure on which the magnetic orders were first compared, the lowest one's relaxation strains the crystal by up to 5.8% and shifts atoms by up to 0.05 Å."]}, "run_times": {"this_property": ["Drawing of randomly displaced supercells: 1 s on 4 vCPUs (Intel Xeon).", "r²SCAN single point, 104 runs (spin-polarised): from 25 s (42 atoms, 24 k-points) to 3.2 min (70 atoms, 16 k-points) on 16 vCPUs, summing to 1.9 h.", "phono3py, harmonic phonons, after a fit of force constants to given forces (14 atoms, 490 q-points): 52 s on 16 vCPUs (AMD EPYC).", "phono3py, phonon Boltzmann transport by relaxation times with three-phonon scattering, after a fit of force constants to given forces (14 atoms, 490 q-points): 1.9 min on 16 vCPUs (AMD EPYC).", "Together these used 30 vCPU-hours."]}}